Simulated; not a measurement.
{"formula": "Sr2YbCu2O4Cl2", "space_group": "I4/mmm", "property": "relaxed structure and formation energy", "method": {"name": "r²SCAN", "program": "dft", "known_error": "On oxides and halides in our tests, it missed measured formation enthalpies by 0.07 eV per atom and volumes by 1% on average. Its competing phases and elements may have used any of our builds. Put on one zero, their energies agreed within 0.13 meV per atom in nine of ten, but about one magnetic run in fifty ended in another state."}, "notes": ["A learned potential took the relaxation's first steps, and DFT finished it. No distortion of lower symmetry was looked for, except any that an order of spins or orbitals brings, so the crystal may be unstable against one.", "The values with spin–orbit coupling rest on a further run, with no atom moved and the spins started along c. All the others leave it out.", "The hull is built from a list of measured and predicted phases of these elements, in the same method. Most of those were relaxed by a learned potential and then loosely by DFT, which in a few left the potential's cell as it was.", "In our tests the cohesive energies of 22 transition metals missed by 0.4 eV per atom on average, and a compound carries its elements' errors in proportion.", "The states at the Fermi level are averaged over about 0.1 eV.", "Our list of phases has no other structure of this formula, so none was compared.", "r²SCAN binds trivalent Yb too weakly, by about 0.6 eV for each Yb atom beyond its usual error, and divalent YbCl₂ by 0.4, in our tests against measurement. It also puts Yb's filled 4f levels too high, which narrows the gap of a compound of divalent Yb or closes it. r²SCAN binds monovalent Cu in oxides too weakly against divalent Cu and the metal, by about 0.1 eV for each Cu atom in our test against measurement. So it makes Cu₂O unstable against CuO and Cu, though the real one is stable.", "r²SCAN can give a metal moments that are too large, or that the real one lacks, and can choose the wrong order."], "caution": "Some of these results are doubtful; see the notes after them.", "values": {"formation_energy_eV_per_atom": -2.315, "energy_above_hull_meV_per_atom": 59, "cohesive_energy_eV_per_atom": 4.8, "band_gap_eV": 0.0, "states_at_fermi_level_per_eV_per_atom": 0.58, "unenhanced_sommerfeld_coefficient_mJ_per_K2_per_mol_of_atoms": 1.36, "density_g_per_cm3": 5.97, "volume_Å3_per_atom": 15.42, "magnetic_order": "antiferromagnetic", "kind_of_order_is_decided_in_this_method": false, "net_moment_μB_per_formula_unit": 0.0, "formation_energy_with_spin_orbit_eV_per_atom": -2.321, "band_gap_with_spin_orbit_eV": 0.0, "states_at_fermi_level_with_spin_orbit_per_eV_per_atom": 0.58, "dimensions_of_bonding": 3, "is_polar": false, "nearest_neighbours_Å": {"Cu–O": 1.96, "Yb–O": 2.46, "Sr–O": 2.63, "Cu–Cl": 3.01}, "neighbours": {"Sr": "4 O at 2.63 Å, 5 Cl (4 at 3.02 and 1 at 3.34 Å), 1 Yb at 3.23 Å and 4 Cu at 3.32 Å", "Yb": "8 O at 2.46 Å [YbO₈ cube]", "Cu": "4 O at 1.96 Å, 1 Cu at 2.82 Å and 1 Cl at 3.01 Å", "O": "2 Cu at 1.96 Å (176° apart), 2 Yb at 2.46 Å and 2 Sr at 2.63 Å", "Cl": "1 Cu at 3.01 Å and 5 Sr (4 at 3.02 and 1 at 3.34 Å)"}, "shortest_distances_of_other_pairs_Å": {"Yb–Cu": 3.11, "Sr–Sr": 3.93, "Yb–Yb": 3.93}, "lowest_mixture_of_other_formulas": [{"formula": "Sr2CuO2Cl2", "space_group": "I4/mmm", "share_of_atoms": 0.636, "formation_energy_eV_per_atom": -2.382, "structure_is_from": "the Materials Project"}, {"formula": "Yb2O3", "space_group": "Ia-3", "share_of_atoms": 0.227, "formation_energy_eV_per_atom": -3.469, "structure_is_from": "the Materials Project"}, {"formula": "CuO", "space_group": "C2/c", "share_of_atoms": 0.091, "formation_energy_eV_per_atom": -0.771, "structure_is_from": "the Materials Project"}, {"formula": "Cu", "share_of_atoms": 0.045}], "energy_above_that_mixture_meV_per_atom": 59}, "structure": {"cell": {"a": 3.927, "c": 22.001}, "sites": [["Sr", "4e", 0, 0, 0.147], ["Yb", "2a", 0, 0, 0], ["Cu", "4e", 0, 0, 0.4359], ["O", "8g", 0, 0.5, 0.0674], ["Cl", "4e", 0, 0, 0.2989]], "relaxed_in": "r²SCAN", "before_relaxation": {"source": "a calculated one from the Open Quantum Materials Database", "space_group": "I4/mmm", "cell": {"a": 3.883, "c": 21.675}, "sites": [["Sr", "4e", 0, 0, 0.1489], ["Yb", "2a", 0, 0, 0], ["Cu", "4e", 0, 0, 0.4347], ["O", "8g", 0, 0.5, 0.0698], ["Cl", "4e", 0, 0, 0.2969]]}}, "notes_on_the_results": {"notes": ["Through its 4 O and 5 Cl, Sr shares faces with 4 Sr, 1 Yb and 4 Cu, edges with 4 Sr, and corners with 4 Sr, 4 Yb and 1 Cu. Through its 8 O, Yb shares faces with 2 Sr, edges with 4 Yb and 8 Cu, and corners with 8 Sr. Through its 4 O and 1 Cl, Cu shares faces with 4 Sr, edges with 4 Yb, and corners with 1 Sr and 4 Cu (Cu–O–Cu 176°).", "The formation energy is relative to fcc Sr (ferromagnetic in r²SCAN, unlike the real metal; the moments lower that metal by about 8 meV per Sr atom), fcc Yb, fcc Cu, O₂ molecules and Cl₂ molecules.", "The magnetic order is undecided, since the lowest states are too close to rank with confidence.", "With an open 4f shell on Yb, the crystal may really have a gap: in our tests r²SCAN left none in NaYbS₂, to which HSE06 gave 2.2 eV."]}, "run_times": {"relaxation_and_ground_state": ["The learned potential PET-MAD, first guess at the structure, which DFT may not use (11 atoms): 10 s on 4 vCPUs (AMD EPYC).", "r²SCAN single point, 13 runs: from 7 s (11 atoms, 49 k-points, spin-polarised) to 29 s (11 atoms, 100 k-points, spin-polarised, light settings) on 4 vCPUs, summing to 4.5 min.", "r²SCAN single point, 7 runs (spin-polarised): from 7 s (22 atoms, 64 k-points, light settings) to 65 s (22 atoms, 400 k-points) on 16 vCPUs, summing to 2.3 min.", "r²SCAN relaxation (11 atoms, 256 k-points, spin-polarised, 6 steps): 10 s on 16 vCPUs (AMD EPYC).", "r²SCAN single point with band energies (22 atoms, 400 k-points, bands at 116 k-points, spin-polarised): 77 s on 16 vCPUs (AMD EPYC).", "r²SCAN single point with density of states (22 atoms, 100 k-points, 800-point k-mesh for the density of states, spin-polarised): 90 s on 16 vCPUs (AMD EPYC).", "r²SCAN+SOC single point with density of states (22 atoms, 100 k-points, 800-point k-mesh for the density of states): 3.4 min on 16 vCPUs (AMD EPYC).", "Together these used 2.6 vCPU-hours."]}}